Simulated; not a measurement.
{"formula": "KBiS2", "space_group": "R-3m", "property": "point defect", "of": {"defect": "N on S's site"}, "method": {"name": "r²SCAN+rVV10 supercell at one k-point, searched from several starting structures in PBEsol, corrected for its size, and set against HSE06's band edges", "program": "VASP 6.6.1, with our DFT code for the band edges and the permittivity, and pydefect 0.10.1 for the correction", "known_error": "Twenty-four acceptors' levels were 0.26 eV from measured ones on average, and mostly too deep; formation energies were 0.5 eV off for Schottky and Frenkel pairs, nearly all in halides, and a like calculation of neutral oxygen vacancies was 0.8 eV off."}, "notes": ["Charges from +3 to −1 were calculated, in a supercell of 48 atoms whose images lie 11.3 Å apart. There, at one mean-value k-point, away from Γ, VASP relaxed 20 defect structures with PBEsol, and then, with r²SCAN+rVV10, the best at each charge that the defect held. A relaxation stops, often at its first step in the second functional, once it is predicted to gain under 4 meV more in the first or 8 meV in the second, and that gain is counted. One that runs out of steps may have up to 50 meV left. The size correction (after Kumagai and Oba) uses a static permittivity of 8 to 60 by axis.", "N₂ is taken as no richer than at 1000 K and 1 bar, and all else is at 0 K.", "The remaining notes are on the crystal's structure and ground state.", "Without spin–orbit coupling, the gap in r²SCAN+rVV10 of a compound of Pb, Bi or Po can be far wider than the real one, as it is in PbTe and Bi₂Te₃.", "With spin–orbit coupling a gap in r²SCAN+rVV10 is usually too narrow, so it needn't be nearer the real one than the gap without."], "caution": "Some of these results are doubtful; see the notes after them.", "values": {"host_band_gap_eV": 2.14, "stable_charges": [3, -1], "further_charges_may_be_stable": true, "transition_levels": [{"charges": "+3/-1", "above_valence_band_eV": 0.74, "below_conduction_band_eV": 1.4}], "formation_energy_with_fermi_level_at_valence_band_top_eV": {"+3": 1.31, "+2": 2.08, "+1": 3.34, "-1": 4.27}, "formation_energy_with_fermi_level_in_mid_gap_eV": 3.2, "growth_for_these_energies": {"favours_the_defect": "most", "chemical_potentials_from_elements_at_0_K_eV": {"N": -1.03, "S": -1.12}, "in_equilibrium_with": ["elemental Bi", "N₂ gas at 1000 K and 1 bar", "solid K₃BiS₃"]}, "unpaired_electrons": {"+3": 2, "-1": 0}}, "structure": {"cell": {"a": 4.105, "c": 22.032}, "sites": [["K", "3a", 0, 0, 0], ["Bi", "3b", 0, 0, 0.5], ["S", "6c", 0, 0, 0.2382]], "relaxed_in": "r²SCAN+rVV10", "starting_structure": "a measured one from the Crystallography Open Database"}, "ground_state": {"method": "r²SCAN+rVV10", "program": "our DFT code", "energy_above_hull_meV_per_atom": 0, "magnetic_order": "none"}, "notes_on_the_results": {"notes": ["Aligned by the mean electrostatic potential, HSE06's valence-band top lies 0.27 eV below r²SCAN+rVV10's, and its conduction-band bottom 0.09 eV above r²SCAN+rVV10's, whose gap is 1.78 eV with the supercell's settings. These values leave out spin–orbit coupling, which narrows the ground state's gap by 0.55 eV. Unless it is said below, a deep level stays put while those edges move, so its depth changes by that edge's shift.", "The level (+3/−1) is where those two charges cross, but the charge 0 may be stable between them, since the search for a trapped hole found only one that has at most a quarter of its orbital on any one atom, and whose depth this method can't give. Such a carrier can still be a small polaron that one atom shares with its neighbours. By r²SCAN or r²SCAN+rVV10, with the self-interaction taken out, most that we examined had over two thirds of their orbital on seven atoms. Whatever that state's energy, the charges +1 and −1 cross 0.46 eV above the valence-band top and 1.67 eV below the conduction-band bottom, so the acceptor level is at least that deep. The charge of +3 may not be stable at all, since the state at a charge of 0 may lie lower.", "At a charge of −1, it has 3 Bi at 2.33 Å and 2 K at 3.36 Å, where S had 3 Bi at 2.85 Å and 3 K at 3.16 Å (of which 1 K is now 3.39 Å away), and lies 0.4 Å off the site. At a charge of +3, with two unpaired electrons and 74% of the atoms' spin on one N and one S, it has 1 S at 1.61 Å and 2 Bi at 2.52 Å, where S had 3 Bi at 2.85 Å and 3 K at 3.16 Å (of which 3 K are now 4.71 to 5.71 Å away and 1 Bi is now 3.97 Å away), and lies 2.8 Å off the site.", "At a charge of +1 it or the atoms near it can rearrange, but the best such structure that was found misses being stable by 0.55 eV where it comes nearest: it has 1 S at 1.77 Å and 2 Bi at 2.30 Å, where S had 3 Bi at 2.85 Å and 3 K at 3.16 Å (of which 3 K are now 3.61 to 4.77 Å away and 1 Bi is now 3.42 Å away), and lies 1.7 Å off the site.", "These further numbers aren't settled. A state at a charge of 0 isn't counted, since a carrier might trap itself more deeply. If it is counted, then by r²SCAN+rVV10's own states, at +3, +2, +1, 0 and −1, the metastable (0/−1) lies 0.19 eV above the valence-band top, and (+3/−1) lies 0.74 eV above the valence-band top. A carrier in a wide orbital is counted from its band edge there, and moves with it from r²SCAN to HSE06. The energy of a hole in a wide orbital depends on the cell. At its one k-point, the perfect crystal's highest filled level lies 0.07 eV below the valence-band top. At a charge of 0 the search for a trapped hole found one that is bound by 0.48 eV, but only 22% of it lies on its leading atom. The distortion that traps the hole costs 0.44 eV, so that its light would peak at 1.23 eV.", "Each charge's spin was chosen at a k-point that splits degenerate levels, and in PBEsol unless another came close there, so a higher one may be the true one. At a charge of +3 it has moved so far that it is really an interstitial beside a vacancy. Only the nearest neighbours are listed, so longer bonds may be left out.", "The remaining notes are on the crystal's structure and ground state.", "Learned potentials relaxed some other structures of this formula and put them higher, and DFT didn't calculate them, so one may still be lower."]}, "run_times": {"this_property": ["Our DFT code, r²SCAN single point, 2 runs (4 atoms): 4 s (100 k-points) and 6 s (392 k-points) on 4 vCPUs (AMD EPYC).", "Our DFT code, r²SCAN single point with band energies, 4 runs (4 atoms, 100 k-points): from 4 s (bands at 15 k-points) to 7 s (bands at 69 k-points) on 4 vCPUs (AMD EPYC), summing to 22 s.", "Our DFT code, HSE06 single point with band energies (4 atoms, 100 k-points, bands at 5 k-points): 34 s on 16 vCPUs (AMD EPYC).", "Our DFT code, r²SCAN single point with band energies (4 atoms, 196 k-points, bands at 4 k-points): 7 s on 4 vCPUs (AMD EPYC).", "Our DFT code, r²SCAN DFPT Γ-point phonons, permittivity and Born charges with their ground state (4 atoms, 196 k-points, further k-points of its own for the field's response): 22 s on 4 vCPUs (AMD EPYC).", "Our DFT code, r²SCAN DFPT Γ-point phonons with their ground state (4 atoms, 578 k-points): 13 s on 16 vCPUs (AMD EPYC).", "pydefect, finite-size charge corrections, 27 runs: 2 to 3 s each on 4 vCPUs (AMD EPYC), summing to 65 s.", "Its runs, timed or not, include those on the perfect crystal, and any on an element, but not those behind its hull of competing phases."]}}